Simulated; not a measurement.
{"formula": "Am6WO12", "space_group": "R-3", "property": "electric field gradients and quadrupole couplings", "method": {"name": "r²SCAN", "program": "dft", "known_error": "In our tests on 74 crystals, none a known magnet or with a U, 83 quadrupole couplings lay typically 10% from the measured ones, but small ones can be far off, and in four salts with nearly degenerate d orbitals Fe's Mössbauer splittings were mostly 1.6 to 3 times too large."}, "notes": ["The gradients are for atoms at rest. Vzz is the tensor's principal value of largest size. A coupling is the size of eQVzz/h, for the isotope's tabulated quadrupole moment Q (Stone, IAEA, INDC(NDS)-0833, 2021). A site's number counts its element's sites in the structure's order.", "Spin–orbit coupling is left out, which can move the gradients at and beside Am and W. In our tests it moved some heavy elements' by next to nothing, and Bi's in Bi₂Se₃ by over half.", "We haven't compared a gradient at W with measurement, so the known error doesn't cover it.", "The gradients are those of the magnetic state, whose order, uneven filling of the orbitals or slight distortion can give a site a gradient or an asymmetry that the structure's symmetry forbids. Where it makes a site's atoms differ, the largest is given. An NQR line leaves out the hyperfine field of that order, which would split it.", "The remaining notes are on the crystal's structure and ground state.", "Nearly all the compounds of Am from which the hull is built are copies of like elements' compounds, so a missing competing phase is likelier than usual.", "A partly filled 5f shell has several states in r²SCAN, and a calculation can end in one that is up to 0.1 eV per atom above the lowest, with another gap and another ranking of the magnetic orders. In our tests against measurement, r²SCAN bound trivalent americium too weakly, by about 0.8 eV for each Am atom, and tetravalent by 0.4. So it can make americium divalent where it really isn't.", "The ground state's moments on americium are the spins alone, without the orbital moments that spin–orbit coupling brings. In trivalent americium, the usual kind, the orbital moment cancels the spin, so americium may really have no moment.", "r²SCAN puts the filled 5f levels of americium too high and the empty ones too low, so the real gap may be much wider than r²SCAN's, as it was by 1.5 to 2 eV in our tests of three dioxides.", "The ground state's two gaps alone don't show whether spin–orbit coupling has inverted the bands.", "r²SCAN can choose the wrong magnetic order, or give one to a crystal that really has none."], "caution": "The crystal's structure or ground state is in some doubt; see the notes after the results.", "structure": {"cell": {"a": 10.004, "c": 9.677}, "sites": [["Am", "18f", 0.0478, 0.2571, 0.6513], ["W", "3a", 0, 0, 0], ["O", "18f", 0.0334, 0.226, 0.4016], ["O", "18f", 0.0404, 0.1803, 0.8918]], "relaxed_in": "r²SCAN", "starting_structure": "a guess, made by putting other elements into another crystal's structure, with its cell estimated from like compounds, by learned potentials and a fit to DFT's volumes"}, "values": {"sites": {"Am": {"Vzz_1e21_V_per_m2": null}, "W": {"Vzz_1e21_V_per_m2": 16.4, "asymmetry": 0.0}, "O1": {"Vzz_1e21_V_per_m2": 0.72, "asymmetry": 0.35, "Vzz_axis": "at 71° to its shortest bond (to Am)", "isotope": "17O", "quadrupole_coupling_size_MHz": 0.445, "highest_NQR_line_MHz": 0.13}, "O2": {"Vzz_1e21_V_per_m2": 1.42, "asymmetry": 0.46, "Vzz_axis": "at 37° to its shortest bond (to W)", "isotope": "17O", "quadrupole_coupling_size_MHz": 0.877, "highest_NQR_line_MHz": 0.253}}}, "ground_state": {"method": "r²SCAN", "program": "dft", "energy_above_hull_meV_per_atom": 0, "magnetic_order": "ferromagnetic"}, "notes_on_the_results": {"notes": ["In 10²¹ V/m², Vzz comes out as −31.0 (asymmetry 0.57) at Am. That isn't given as a value, since the f shell may be partly filled, and this calculation can't be relied on for which of its orbitals are filled.", "By Löwdin's projections, O1's p orbital along the axis of Vzz holds 1.61 electrons, and the two across it 1.62 each on average; O2's p orbital along the axis of Vzz holds 1.62 electrons, and the two across it 1.64 each on average. These counts move charge from anions to cations, so they compare only between sites with like neighbours, and to about 0.03 electron. In our tests an imbalance of under 0.2 electron followed the gradient poorly.", "The remaining notes are on the crystal's structure and ground state.", "The gap depends on the magnetic order: on the k-points of the final runs in r²SCAN, an order with opposed spins at +11.7 meV per Am has a gap of about 0.4 eV, where the given order has none."]}, "run_times": {"this_property": ["r²SCAN single point with electric field gradients, 2 runs (19 atoms, spin-polarised): 64 s (320 k-points) and 2.1 min (800 k-points) on 16 vCPUs (Intel Xeon).", "r²SCAN single point (19 atoms, 324 k-points, spin-polarised): 88 s on 16 vCPUs (Intel Xeon).", "Together these used 75 vCPU-minutes."]}}